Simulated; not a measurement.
{"formula": "C13H13Cl2NO", "space_group": "P2_1", "property": "relaxed structure and formation energy", "method": {"name": "r²SCAN+rVV10", "program": "dft", "known_error": "On molecular and organic crystals with hydrogen in our tests, none with a Hubbard U, it put 14 formation energies 0.1 eV per atom below their measured enthalpies, and made volumes 5% too small, on average. Its competing phases and elements may have used any of our builds. Put on one zero, their energies agreed within 0.13 meV per atom in nine of ten, but about one magnetic run in fifty ended in another state."}, "notes": ["A learned potential took the relaxation's first steps, and DFT finished it. No distortion of lower symmetry was looked for, except any that an order of spins or orbitals brings, so the crystal may be unstable against one.", "The hull is built from a list of measured and predicted phases of these elements, in the same method. Most of those were relaxed by a learned potential and then loosely by DFT, which in a few left the potential's cell as it was.", "The formation energy leaves out zero-point energy, which matters with so much hydrogen.", "The cohesive energy is relative to free atoms, and not to free molecules.", "An organic compound can lie far above the hull and still keep, since its bonds change only over high barriers.", "The groups are judged by their atoms' distances, and leave out bonds to metals.", "A label such as C1 counts that element's sites, in the structure's order.", "The formation energy is relative to graphite, H₂ molecules, O₂ molecules, N₂ molecules and Cl₂ molecules.", "Our list of phases has no other structure of this formula, so none was compared.", "In a crystal of molecules, the gap in r²SCAN+rVV10 was typically 35 to 45% narrower than by G₀W₀ in our tests."], "structure": {"cell": {"a": 10.347, "b": 5.466, "c": 10.83, "beta": 105.37}, "sites": [["C", "2a", 0.0179, 0, 0.228], ["C", "2a", 0.0302, 0.3977, 0.3892], ["C", "2a", 0.0917, 0.793, 0.6728], ["C", "2a", 0.1006, 0.5946, 0.7548], ["C", "2a", 0.1424, 0.0968, 0.2922], ["C", "2a", 0.1482, 0.3021, 0.3708], ["C", "2a", 0.2812, 0.4217, 0.4298], ["C", "2a", 0.3019, 0.1158, 0.1679], ["C", "2a", 0.3528, 0.8896, 0.9913], ["C", "2a", 0.368, 0.3542, 0.2325], ["C", "2a", 0.3881, 0.306, 0.376], ["C", "2a", 0.3924, 0.9575, 0.1138], ["C", "2a", 0.475, 0.3841, 0.7999], ["H", "2a", 0.033, 0.5574, 0.4491], ["H", "2a", 0.1962, 0.5163, 0.8047], ["H", "2a", 0.2106, 0.1541, 0.0929], ["H", "2a", 0.2561, 0.9447, 0.9304], ["H", "2a", 0.2739, 0.618, 0.4098], ["H", "2a", 0.3076, 0.3993, 0.534], ["H", "2a", 0.3034, 0.5123, 0.2006], ["H", "2a", 0.4163, 0.7773, 0.9492], ["H", "2a", 0.4152, 0.5441, 0.7594], ["H", "2a", 0.4186, 0.2733, 0.8514], ["H", "2a", 0.4626, 0.3877, 0.2093], ["H", "2a", 0.489, 0.3459, 0.4346], ["H", "2a", 0.4885, 0.28, 0.7181], ["O", "2a", 0.3702, 0.0431, 0.3832], ["N", "2a", 0.2619, 0.9883, 0.2739], ["Cl", "2a", 0.0109, 0.7619, 0.1203], ["Cl", "2a", 0.2373, 0.9188, 0.6481]], "relaxed_in": "r²SCAN+rVV10", "before_relaxation": {"source": "a measured one from the Crystallography Open Database", "space_group": "P2_1", "cell": {"a": 10.475, "b": 5.476, "c": 10.963, "beta": 105.79}, "sites": [["C", "2a", 0.0213, 0, 0.2288], ["C", "2a", 0.0347, 0.3911, 0.3892], ["C", "2a", 0.0858, 0.7871, 0.6731], ["C", "2a", 0.095, 0.5928, 0.7543], ["C", "2a", 0.1444, 0.0936, 0.2917], ["C", "2a", 0.1502, 0.2954, 0.3702], ["C", "2a", 0.2833, 0.4096, 0.4311], ["C", "2a", 0.3024, 0.1185, 0.1711], ["C", "2a", 0.3488, 0.8963, 0.9958], ["C", "2a", 0.369, 0.3505, 0.2378], ["C", "2a", 0.3875, 0.2935, 0.3783], ["C", "2a", 0.3904, 0.9617, 0.1152], ["C", "2a", 0.4763, 0.3918, 0.8035], ["H", "2a", 0.0381, 0.5263, 0.4443], ["H", "2a", 0.1786, 0.5248, 0.7973], ["H", "2a", 0.2214, 0.1652, 0.1028], ["H", "2a", 0.2631, 0.944, 0.9464], ["H", "2a", 0.2794, 0.5873, 0.4139], ["H", "2a", 0.3064, 0.3854, 0.524], ["H", "2a", 0.3115, 0.4952, 0.2112], ["H", "2a", 0.4043, 0.8012, 0.9588], ["H", "2a", 0.424, 0.5394, 0.7745], ["H", "2a", 0.431, 0.2902, 0.8524], ["H", "2a", 0.4553, 0.3798, 0.2198], ["H", "2a", 0.4785, 0.3412, 0.4296], ["H", "2a", 0.4863, 0.2996, 0.73], ["O", "2a", 0.3699, 0.0358, 0.3821], ["N", "2a", 0.2617, 0.9846, 0.2721], ["Cl", "2a", 0.0123, 0.7631, 0.1217], ["Cl", "2a", 0.2293, 0.9104, 0.6487]]}}, "values": {"formation_energy_eV_per_atom": -0.063, "energy_above_hull_meV_per_atom": 304, "cohesive_energy_eV_per_atom": 4.76, "band_gap_eV": 3.84, "gap_is_direct": false, "least_direct_gap_eV": 3.88, "density_g_per_cm3": 1.52, "volume_Å3_per_atom": 9.84, "magnetic_order": "none", "covalent_groups_of_non_metals_per_formula_unit": {"C13H13Cl2NO": 1}, "dimensions_of_bonding": 0, "is_polar": true, "nearest_neighbours_Å": {"C–H": 1.08, "C–C": 1.33, "O–N": 1.43, "C–Cl": 1.74}, "neighbours": {"C1 and C3": "2 C at 1.39 to 1.40 Å (122° apart) and 1 Cl at 1.74 Å", "C2 and C4": "1 H at 1.08 Å and 2 C at 1.39 Å (C–C–C 118 to 120°)", "C5": "2 C at 1.40 Å and 1 N at 1.43 Å", "C6": "3 C (1 at 1.39, 1 at 1.40 and 1 at 1.50 Å)", "C7 and C10": "2 H at 1.09 Å (107 to 108° apart) and 2 C at 1.50 to 1.55 Å (C–C–C 104 to 109°)", "C8": "1 H at 1.09 Å, 1 N at 1.49 Å and 2 C at 1.50 and 1.55 Å", "C9": "2 H at 1.08 Å (118° apart) and 1 C at 1.33 Å", "C11": "1 H at 1.09 Å, 1 O at 1.45 Å and 2 C at 1.52 and 1.54 Å", "C12": "3 C (1 at 1.33 and 2 at 1.50 Å)", "C13": "3 H at 1.09 Å and 1 C at 1.50 Å", "H1, H2, H3, H4, H5, H6, H7, H8, H9, H10, H11, H12 and H13": "1 C at 1.08 to 1.09 Å", "O": "1 N at 1.43 Å and 1 C at 1.45 Å (N–O–C 104°)", "N": "1 O at 1.43 Å and 2 C at 1.43 and 1.49 Å", "Cl1 and Cl2": "1 C at 1.74 Å"}, "lowest_mixture_of_other_formulas": [{"formula": "C", "share_of_atoms": 0.383}, {"formula": "CH4", "space_group": "I-43m", "share_of_atoms": 0.25, "formation_energy_eV_per_atom": -0.258, "structure_is_from": "the Materials Project"}, {"formula": "NH4Cl", "space_group": "P-43m", "share_of_atoms": 0.2, "formation_energy_eV_per_atom": -0.706, "structure_is_from": "the Materials Project"}, {"formula": "(H3O)Cl", "space_group": "R3m", "share_of_atoms": 0.167, "formation_energy_eV_per_atom": -0.969, "structure_is_from": "the Materials Project"}], "energy_above_that_mixture_meV_per_atom": 304}, "measured": ["Measured at 120 K: a = 10.475 Å, b = 5.476 Å, c = 10.963 Å and β = 105.79° (Acosta et al., Acta Crystallographica C, 2010; COD 2017588). The relaxed volume is 2.4% smaller. In the measured cell, the relaxed fractional coordinates put every atom but H within 0.10 Å of its measured place, and every H within 0.24 Å. A measured place of H is often rough, above all where it was found with X-rays, which hardly see H and put it too near the atom that it is bonded to."], "notes_on_the_results": {"notes": ["The strongest bonds, judged by their lengths, form separate C₁₃H₁₃ONCl₂ groups, and the shortest contact between those is H–H at 2.29 Å. Between atoms other than H it is C–O at 3.36 Å.", "No moments survive from a start with parallel spins.", "The band gap is indirect, from the zone-boundary point k = (0, 0, 0.5) to Γ. The least direct gap lies at Γ. Here k is in the reciprocal axes of the conventional cell."]}, "run_times": {"relaxation_and_ground_state": ["The learned potential PET-MAD, first guess at the structure, which DFT may not use (60 atoms): 42 s on 4 vCPUs (AMD EPYC).", "r²SCAN+rVV10 single point (60 atoms, 18 k-points, spin-polarised): 20 s on 16 vCPUs (AMD EPYC).", "r²SCAN+rVV10 relaxation, 2 runs (60 atoms): 20 s (72 k-points, 2 steps) and 37 s (18 k-points, 14 steps) on 16 vCPUs (AMD EPYC).", "r²SCAN+rVV10 single point with band energies, 2 runs (60 atoms, 24 k-points): 30 s (bands at 26 k-points) and 31 s (bands at 61 k-points) on 16 vCPUs (AMD EPYC).", "Together these used 40 vCPU-minutes."]}}